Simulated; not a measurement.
{"formula": "NiCo4S8", "space_group": "F-43m", "property": "a calculation that gave no result", "of": {"calculation": "the phonons' Boltzmann equation", "settings": {"functional": "r2SCAN", "temperature": 300, "grain": 100}}, "method": {"name": "the phonons' Boltzmann equation, for the crystal as relaxed in r²SCAN", "program": "dft"}, "notes": ["The remaining notes are on the crystal's structure and ground state.", "Without a U, r²SCAN can turn an insulating sulfide or selenide with moments into a metal, as r²SCAN did GaV₄S₈ in our tests, though most such metals had no gap in HSE06 either."], "caution": "The crystal's structure or ground state is in some doubt; see the notes after the results.", "structure": {"cell": {"a": 9.316}, "sites": [["Ni", "4a", 0, 0, 0], ["Co", "16e", 0.3782, 0.3782, 0.3782], ["S", "16e", 0.134, 0.134, 0.134], ["S", "16e", 0.6146, 0.6146, 0.6146]], "relaxed_in": "r²SCAN", "starting_structure": "a calculated one from the Alexandria database"}, "ground_state": {"method": "r²SCAN", "program": "dft", "energy_above_hull_meV_per_atom": 52, "magnetic_order": "antiferromagnetic", "kind_of_order_is_decided_in_this_method": false}, "notes_on_the_results": {"notes": ["The conductivity isn't settled, since in 2 of the first 2 pairs of displaced supercells the electrons settled with other magnetic moments than the crystal's at rest. The supercells have other k-points and another smearing than the ground state, which can change a metal's moments too.", "The remaining notes are on the crystal's structure and ground state.", "The magnetic order is undecided, since the lowest states are too close to rank with confidence. Only some starts reach its moments, and DFT often gives such a metal moments that the real one lacks, so this one's may not be real."]}, "run_times": {"this_calculation": ["Drawing of randomly displaced supercells: 1 s on 4 vCPUs (AMD EPYC).", "r²SCAN single point, 4 runs (spin-polarised): from 2.4 min (78 atoms, 24 k-points) to 6.1 min (130 atoms, 18 k-points) on 16 vCPUs (AMD EPYC), summing to 17 min.", "Together these used 4.6 vCPU-hours."]}}